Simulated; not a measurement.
{"formula": "La6RuIr", "space_group": "R-3", "property": "relaxed structure and formation energy", "method": {"name": "r²SCAN", "program": "our DFT code", "known_error": "On alloys and other crystals with few anions or none in our tests, it missed measured formation enthalpies by 0.05 eV per atom and volumes by 1.5% on average. Its competing phases and elements may have used any of our builds. Put on one zero, their energies agreed within 0.13 meV per atom in nine of ten, but about one magnetic run in fifty ended in another state."}, "notes": ["A learned potential took the relaxation's first steps, and DFT finished it. No distortion of lower symmetry was looked for, except any that an order of spins or orbitals brings, so the crystal may be unstable against one.", "The values with spin–orbit coupling rest on a further run, with no atom moved. All the others leave it out. In our tests on six compounds, our DFT code and VASP differed by 0.01 eV per atom on average in the coupling's effect on the formation energy.", "The hull is built from a list of measured and predicted phases of these elements, in the same method. Most of those were relaxed by a learned potential and then loosely by DFT, which in a few left the potential's cell as it was.", "In our tests the cohesive energies of 22 transition metals missed by 0.4 eV per atom on average, and a compound carries its elements' errors in proportion.", "The states at the Fermi level are averaged over about 0.1 eV.", "The formation energy is relative to double hcp La, hcp Ru and fcc Ir.", "Our list of phases has no other structure of this formula, so none was compared."], "structure": {"cell": {"a": 6.96, "c": 20.196}, "sites": [["La", "18f", -0.0021, 0.329, 0.9176], ["Ru", "3a", 0, 0, 0], ["Ir", "3b", 0, 0, 0.5]], "relaxed_in": "r²SCAN", "before_relaxation": {"source": "a calculated one from the Alexandria database", "space_group": "R-3", "cell": {"a": 6.947, "c": 20.143}, "sites": [["La", "18f", 0.0007, 0.3319, 0.9176], ["Ru", "3a", 0, 0, 0], ["Ir", "3b", 0, 0, 0.5]]}}, "values": {"formation_energy_eV_per_atom": -0.353, "energy_above_hull_meV_per_atom": 58, "cohesive_energy_eV_per_atom": 4.98, "band_gap_eV": 0.0, "states_at_fermi_level_per_eV_per_atom": 0.9, "unenhanced_sommerfeld_coefficient_mJ_per_K2_per_mol_of_atoms": 2.12, "density_g_per_cm3": 6.63, "volume_Å3_per_atom": 35.3, "magnetic_order": "none", "formation_energy_with_spin_orbit_eV_per_atom": -0.343, "band_gap_with_spin_orbit_eV": 0.0, "states_at_fermi_level_with_spin_orbit_per_eV_per_atom": 0.89, "dimensions_of_bonding": 3, "is_polar": false, "nearest_neighbours_Å": {"La–Ru": 2.84, "La–Ir": 2.88}, "neighbours": {"La": "1 Ru at 2.84 Å, 1 Ir at 2.88 Å (Ru–La–Ir 133°) and 12 La at 3.98 to 4.12 Å", "Ru": "6 La at 2.84 Å [octahedron]", "Ir": "6 La at 2.88 Å [octahedron]"}, "lowest_mixture_of_other_formulas": [{"formula": "La4Ru", "space_group": "I4_1/amd", "share_of_atoms": 0.521, "formation_energy_eV_per_atom": -0.244, "structure_is_from": "Alexandria"}, {"formula": "La7Ir3", "space_group": "P6_3mc", "share_of_atoms": 0.417, "formation_energy_eV_per_atom": -0.635, "structure_is_from": "the Materials Project"}, {"formula": "La2Ru", "space_group": "Pnma", "share_of_atoms": 0.062, "formation_energy_eV_per_atom": -0.319, "structure_is_from": "OQMD"}], "energy_above_that_mixture_meV_per_atom": 58}, "notes_on_the_results": {"notes": ["No lower state came from starting with parallel or opposed spins."]}, "run_times": {"relaxation_and_ground_state": ["The learned potential PET-MAD, first guess at the structure, which DFT may not use (8 atoms): 16 s on 4 vCPUs (AMD EPYC).", "Our DFT code, r²SCAN single point, 11 runs (8 atoms): from 8 s (128 k-points, light settings) to 37 s (5×5×5 k-mesh, spin-polarised, light settings) on 4 vCPUs (AMD EPYC), summing to 3.8 min.", "Our DFT code, r²SCAN single point, 5 runs (spin-polarised, light settings): from 13 s (16 atoms, 64 k-points) to 21 s (8 atoms, 5×5×5 k-mesh) on 16 vCPUs (AMD EPYC), summing to 82 s.", "Our DFT code, r²SCAN relaxation, 3 runs (8 atoms): from 15 s (162 k-points, 5 steps) to 16 s (196 k-points, 5 steps) on 16 vCPUs (AMD EPYC), summing to 46 s.", "Our DFT code, r²SCAN single point with band energies (8 atoms, 196 k-points, bands at 138 k-points): 15 s on 16 vCPUs (AMD EPYC).", "Our DFT code, r²SCAN single point with density of states (8 atoms, 81 k-points, 648-point k-mesh for the density of states): 11 s on 16 vCPUs (AMD EPYC).", "Our DFT code, r²SCAN+SOC single point with density of states (8 atoms, 81 k-points, 648-point k-mesh for the density of states): 37 s on 16 vCPUs (AMD EPYC).", "Together these used 67 vCPU-minutes."]}}